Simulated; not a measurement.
{"material": "Pm-3m LaPd₃(110) on Cmcm TiSi₂(010)", "family": "joints between two conductors", "design": {"substrate": "TiSi2 Cmcm", "film": "LaPd3", "fit": 1}, "method": "One abrupt interface between two stoichiometric slabs in vacuum, at 0 K, with the film strained to the substrate. Indices are on the axes of each space group's standard setting. Each crystal was relaxed beforehand in r²SCAN+rVV10 in VASP. The learned potential PET-MAD ranked its faces and endings, and with D3 chose the arrangement, and but for magnetic metals and some other magnets set the film's thinning and inner displacements and each slab's far face, which DFT holds as they are. r²SCAN+rVV10 in our DFT code (PAW, 480 eV, dipole correction) relaxed up to 6 Å on each side of the interface, and the same atoms of each slab alone, for up to three pairs of endings. The values are those of the pair with the highest work of separation less the cost of its two cuts, which is the potential's less what the bare slabs gain in DFT.", "check_against_measurements": {"summary": "The works were compared with published values for 30 pairs. The 6 pairs of solid elements, whose values rest on estimated surface energies, were 0.27 J/m² off (root mean square), but the 24 of a metal on a carbide, nitride or boride, mostly measured as liquid drops and then raised by 28% (the median by which the solid metals' calculated surface energies exceed their liquids' measured surface tensions), were 1.3 J/m² too high on average, and their differences hardly beat predicting none (1.15 against 1.26 J/m²). The work functions of 41 faces, nearly all of elements, were 0.31 eV off, and 0.11 eV too low on average. Works between other compounds, and the distance, are unchecked. About a fifth of the library was added after this comparison: most of its magnets, ordered alloys and semimetals, every crystal of over 24 atoms, and those with Pr, Nd or a noble gas.", "properties": {"work of separation": {"bar": "missed, with an error in a change of 1.18 J/m², against a bar of 0.45 and 1.44 for predicting no change", "least_change_taken_as_resolved": "1.45 J/m²"}, "contact potential": {"bar": "missed, with an error in a change of 0.41 eV, against a bar of 0.30 and 0.82 for predicting no change", "least_change_taken_as_resolved": "0.45 eV"}}}, "warnings": ["Nothing tests how far the two crystals would react in time, or whether this interface could be grown. Other faces, endings or oxygen contents can give very different values."], "substrate": {"formula": "TiSi2", "space_group": "Cmcm", "lattice_lengths_A": [3.522, 13.501, 3.563], "face": "(010)", "cells_in_the_ending": 1, "outer_planes_before_relaxing": "Si₂, Ti at 2.0 Å, Si at 2.6 Å", "on_the_relaxed_bare_face": "each element's outermost atom lies at a depth of 0.0 Å for Si and 2.1 Å for Ti", "bare_work_function_eV": 5.3}, "film": {"formula": "LaPd3", "space_group": "Pm-3m", "lattice_lengths_A": [4.184, 4.184, 4.184], "face": "(110)", "cells_in_the_ending": 1, "outer_planes_before_relaxing": "Pd₂, LaPd at 1.5 Å, Pd₂ at 3.0 Å", "on_the_relaxed_bare_face": "each element's outermost atom lies at a depth of 0.0 Å for Pd and 1.1 Å for La", "note": "The lattice lengths are the unstrained crystal's, and the bare levels the strained film's.", "bare_work_function_eV": 4.22}, "fit": "3 cells of LaPd₃(110) on 6 of TiSi₂(010), with [1-11] along [001], in 75.3 Å² and 120 atoms; the film is strained by +3.1% and −1.7% in the plane and −0.3% along its normal", "values": {"work_of_separation_J_per_m2": 3.51, "shortest_distance_across_A": 2.32, "contact_potential_eV": -1.08}, "standard_errors": {"work_of_separation_J_per_m2": 0.18, "contact_potential_eV": 0.73, "shortest_distance_across_A": 0.02}, "definitions": {"work_of_separation_J_per_m2": "The energy to part the interface into two relaxed slabs, with the film still strained.", "shortest_distance_across_A": "The shortest distance between an atom of the substrate and one of the film.", "contact_potential_eV": "The film's work function less the substrate's, on the bare faces that join.", "standard_errors": "Rough allowances for tied endings, a field in a slab, charge in r²SCAN's bands or a semimetal's gap on the k-mesh. They aren't statistical, and leave out the method's own error."}, "search": ["the learned potential PET-MAD, with D3's dispersion, relaxed 72 placings of 9 pairs of endings, and has a work of separation of 3.42 J/m² for this one", "TiSi₂ ends, before relaxing and in one cell of its face, in Si₂, Ti at 2.0 Å, Si at 2.6 Å", "LaPd₃ ends, before relaxing and in one cell of its face, in Pd₂, LaPd at 1.5 Å, Pd₂ at 3.0 Å"], "other_endings": ["in the same DFT with TiSi₂ ending in Si, Ti at 0.6 Å, Si₂ at 2.6 Å, which ranks 0.08 J/m² behind: contact potential −0.01 eV and work of separation 3.30 J/m², with a bare work function of 4.22 eV for TiSi₂ and Pd–Si nearest across (its joined cell's furthest atom, of Si, moved 2.01 Å; less sure, for a rearranged joined cell and the start of a reaction or of mixing)", "in the same DFT with TiSi₂ ending in Ti, Si at 0.6 Å, Si at 2.2 Å, Ti at 2.8 Å, which ranks 0.40 J/m² behind: contact potential +0.39 eV and work of separation 3.14 J/m², with a bare work function of 3.83 eV for TiSi₂ and Pd–Si nearest across (its joined cell's furthest atom, of Pd, moved 0.50 Å)", "another pair of endings ties with the first, in this ranking or in the potential's alone, so its values could have come first"], "bonding": "shortest distance across 2.32 Å (Pd–Si, the film's atom first); contacts within 1.17 times their covalent radii and 0.7 Å of both atoms' shortest: Pd–Si 26.6 per nm² at 2.32–2.75 Å", "structure": {"cell_A": [[0.0, 7.127, 0.0], [-10.567, 0.0, 0.0], [0.0, 0.0, 38.4]], "symbols": "Ti Si Si Ti Si Si Ti Si Si Ti Si Si Ti Si Si Ti Si Si Ti Si Si Ti Si Si Ti Si Si Ti Si Si Ti Si Si Ti Si Si Ti Si Si Ti Si Si Ti Si Si Ti Si Si Ti Si Si Ti Si Si Ti Si Si Ti Si Si Ti Si Si Ti Si Si Ti Si Si Ti Si Si La Pd Pd Pd La Pd Pd Pd La Pd Pd Pd La Pd Pd Pd La Pd Pd Pd La Pd Pd Pd La Pd Pd Pd La Pd Pd Pd La Pd Pd Pd La Pd Pd Pd La Pd Pd Pd La Pd Pd Pd", "substrate_atoms": 72, "positions_from_the_learned_potential_A": [[-7.05, 0.89, 7.52], [-5.29, 2.67, 7.7], [-5.28, 0.89, 9.43], [-7.04, 2.67, 10.1], [-7.04, 0.89, 12.05], [-5.28, 2.67, 12.06], [-5.28, 0.89, 14.04], [-7.04, 2.68, 14.64], [-3.51, 0.88, 16.22], [-5.28, 2.66, 16.84], [-5.29, 0.89, 18.88], [-7.07, 2.71, 18.74], [-7.05, 4.45, 7.52], [-5.29, 6.24, 7.7], [-5.28, 4.45, 9.43], [-7.04, 6.23, 10.1], [-7.04, 4.45, 12.05], [-5.28, 6.24, 12.06], [-5.28, 4.45, 14.04], [-7.04, 6.24, 14.62], [-3.54, 4.44, 16.2], [-5.28, 6.25, 16.83], [-5.29, 4.46, 18.9], [-7.07, 6.25, 18.74], [-3.53, 0.89, 7.52], [-1.76, 2.67, 7.7], [-1.76, 0.89, 9.43], [-3.52, 2.67, 10.1], [-3.52, 0.89, 12.05], [-1.76, 2.67, 12.06], [-1.76, 0.89, 14.04], [-3.53, 2.66, 14.62], [-10.57, 0.89, 16.19], [-1.75, 2.67, 16.76], [-1.64, 0.88, 18.67], [-3.5, 2.66, 18.74], [-3.53, 4.45, 7.52], [-1.76, 6.24, 7.7], [-1.76, 4.45, 9.43], [-3.52, 6.23, 10.1], [-3.52, 4.45, 12.05], [-1.76, 6.24, 12.06], [-1.76, 4.45, 14.04], [-3.52, 6.23, 14.64], [-10.56, 4.45, 16.19], [-1.75, 6.17, 16.82], [-1.84, 4.39, 18.82], [-3.5, 6.2, 18.72], [-0.0, 0.89, 7.52], [-8.81, 2.67, 7.7], [-8.81, 0.89, 9.43], [-10.57, 2.67, 10.1], [0.0, 0.89, 12.05], [-8.81, 2.67, 12.06], [-8.81, 0.89, 14.04], [-10.56, 2.67, 14.61], [-7.05, 0.9, 16.22], [-8.81, 2.73, 16.81], [-8.91, 0.9, 18.66], [-0.01, 2.63, 18.75], [-0.0, 4.45, 7.52], [-8.81, 6.24, 7.7], [-8.81, 4.45, 9.43], [-10.57, 6.23, 10.1], [0.0, 4.45, 12.05], [-8.81, 6.24, 12.06], [-8.81, 4.45, 14.04], [-0.0, 6.24, 14.61], [-7.02, 4.47, 16.2], [-8.81, 6.24, 16.76], [-8.73, 4.52, 18.81], [-10.56, 6.27, 18.75], [-5.24, 0.89, 30.88], [-3.49, 3.26, 30.67], [-6.15, 3.22, 29.47], [-4.34, 5.68, 29.47], [-3.49, 3.26, 27.88], [-5.25, 0.88, 28.0], [-4.37, 5.65, 26.45], [-6.13, 3.26, 26.45], [-5.25, 0.88, 25.02], [-3.45, 3.26, 24.99], [-6.09, 3.28, 23.62], [-4.39, 5.62, 23.62], [-3.39, 3.28, 22.06], [-5.27, 0.88, 22.2], [-4.38, 5.59, 20.87], [-6.1, 3.27, 20.87], [-8.76, 3.27, 30.88], [-7.01, 5.64, 30.67], [-9.67, 5.6, 29.47], [-7.87, 0.93, 29.47], [-7.01, 5.64, 27.88], [-8.77, 3.26, 28.0], [-7.89, 0.9, 26.45], [-9.65, 5.63, 26.45], [-8.78, 3.24, 24.95], [-7.04, 5.64, 25.0], [-9.67, 5.67, 23.54], [-7.92, 0.85, 23.47], [-7.07, 5.61, 22.07], [-8.71, 3.13, 22.01], [-7.34, 0.93, 20.42], [-9.69, 5.44, 20.8], [-1.72, 5.64, 30.88], [-10.53, 0.89, 30.67], [-2.63, 0.85, 29.47], [-0.82, 3.31, 29.47], [-10.54, 0.89, 27.88], [-1.73, 5.64, 28.0], [-0.84, 3.27, 26.45], [-2.61, 0.88, 26.45], [-1.71, 5.66, 24.96], [-10.54, 0.89, 24.9], [-2.58, 0.93, 23.47], [-0.82, 3.25, 23.54], [-10.55, 0.91, 21.69], [-1.78, 5.8, 22.02], [-0.76, 3.55, 20.79], [-3.24, 0.85, 20.4]], "relaxed_positions_A": [[-7.05, 0.89, 7.52], [-5.29, 2.67, 7.7], [-5.28, 0.89, 9.43], [-7.04, 2.67, 10.1], [-7.04, 0.89, 12.05], [-5.28, 2.67, 12.06], [-5.28, 0.89, 14.04], [-7.05, 2.66, 14.63], [-3.53, 0.88, 16.24], [-5.29, 2.67, 16.84], [-5.31, 0.88, 18.88], [-7.06, 2.74, 18.8], [-7.05, 4.45, 7.52], [-5.29, 6.24, 7.7], [-5.28, 4.45, 9.43], [-7.04, 6.23, 10.1], [-7.04, 4.45, 12.05], [-5.28, 6.24, 12.06], [-5.28, 4.45, 14.04], [-7.05, 6.24, 14.63], [-3.53, 4.44, 16.21], [-5.31, 6.23, 16.83], [-5.3, 4.49, 18.97], [-7.12, 6.21, 18.85], [-3.53, 0.89, 7.52], [-1.76, 2.67, 7.7], [-1.76, 0.89, 9.43], [-3.52, 2.67, 10.1], [-3.52, 0.89, 12.05], [-1.76, 2.67, 12.06], [-1.76, 0.89, 14.04], [-3.53, 2.66, 14.62], [-10.57, 0.88, 16.2], [-1.75, 2.65, 16.76], [-1.66, 0.86, 18.75], [-3.52, 2.67, 18.78], [-3.53, 4.45, 7.52], [-1.76, 6.24, 7.7], [-1.76, 4.45, 9.43], [-3.52, 6.23, 10.1], [-3.52, 4.45, 12.05], [-1.76, 6.24, 12.06], [-1.76, 4.45, 14.04], [-3.53, 6.24, 14.63], [-10.57, 4.44, 16.24], [-1.77, 6.21, 16.79], [-1.87, 4.39, 18.86], [-3.53, 6.21, 18.71], [-0.0, 0.89, 7.52], [-8.81, 2.67, 7.7], [-8.81, 0.89, 9.43], [-10.57, 2.67, 10.1], [0.0, 0.89, 12.05], [-8.81, 2.67, 12.06], [-8.81, 0.89, 14.04], [-10.56, 2.67, 14.62], [-7.06, 0.89, 16.25], [-8.82, 2.68, 16.79], [-8.92, 0.86, 18.79], [-0.02, 2.61, 18.78], [-0.0, 4.45, 7.52], [-8.81, 6.24, 7.7], [-8.81, 4.45, 9.43], [-10.57, 6.23, 10.1], [0.0, 4.45, 12.05], [-8.81, 6.24, 12.06], [-8.81, 4.45, 14.04], [-0.0, 6.23, 14.62], [-7.06, 4.45, 16.21], [-8.83, 6.23, 16.81], [-8.83, 4.39, 18.88], [-10.63, 6.18, 18.84], [-5.08, 1.03, 30.96], [-3.33, 3.4, 30.75], [-5.99, 3.36, 29.54], [-4.18, 5.82, 29.55], [-3.33, 3.4, 27.96], [-5.09, 1.03, 28.07], [-4.2, 5.79, 26.53], [-5.97, 3.4, 26.53], [-5.08, 1.02, 25.12], [-3.26, 3.39, 25.05], [-5.88, 3.37, 23.72], [-4.16, 5.75, 23.7], [-3.11, 3.41, 22.04], [-5.14, 0.99, 22.31], [-4.28, 5.63, 20.92], [-5.92, 3.3, 20.94], [-8.6, 3.41, 30.96], [-6.85, 5.78, 30.75], [-9.51, 5.74, 29.54], [-7.7, 1.07, 29.55], [-6.85, 5.78, 27.96], [-8.61, 3.4, 28.07], [-7.73, 1.04, 26.53], [-9.49, 5.77, 26.53], [-8.63, 3.38, 25.01], [-6.9, 5.79, 25.13], [-9.55, 5.83, 23.51], [-7.79, 1.03, 23.52], [-6.78, 5.68, 22.34], [-8.54, 3.35, 21.99], [-7.22, 0.99, 20.46], [-8.99, 6.02, 20.71], [-1.56, 5.79, 30.96], [-10.37, 1.03, 30.75], [-2.46, 0.99, 29.54], [-0.66, 3.45, 29.55], [-10.37, 1.03, 27.96], [-1.56, 5.78, 28.07], [-0.68, 3.41, 26.53], [-2.44, 1.02, 26.53], [-1.53, 5.81, 25.03], [-10.39, 1.05, 24.95], [-2.45, 1.08, 23.57], [-0.61, 3.44, 23.5], [-10.52, 1.15, 21.77], [-1.7, 5.98, 22.06], [-0.26, 4.15, 20.57], [-3.3, 0.9, 20.4]], "largest_force_eV_per_A": 0.023}, "run_times": ["structure search with the learned potential PET-MAD and D3 (120 atoms): 425 s on 16 vCPUs (AMD EPYC).", "r²SCAN+rVV10 relaxation of a slab in our DFT code, 7 runs (48 to 120 atoms): 53 to 363 s each on 16 vCPUs (AMD EPYC).", "r²SCAN+rVV10 single point of a slab in our DFT code, 7 runs (48 to 120 atoms): 52 to 355 s each on 16 vCPUs (AMD EPYC)."]}